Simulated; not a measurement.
{"formula": "Ba3V2O8", "space_group": "R-3m", "property": "barrier to an ion's migration", "of": {"ion": "Ba", "charge": 2, "mechanism": "vacancy", "path": "the easiest that leads in all three directions"}, "method": {"name": "r²SCAN in a supercell, on paths from nudged elastic bands in the learned potential PET-MAD", "program": "The DFT code, with UPET 0.3.1 and ASE 3.30 for the paths", "known_error": "For doubly charged ions in crystals without moments we have compared only four barriers with measurements, which plain r²SCAN missed by 0.1 to 0.3 eV, three of them too low; the highest of those barriers is about 2.7 eV."}, "notes": ["The barrier is the least energy, above the lowest form of one isolated vacancy, at which the hops that were found join into one network in three directions. The energy to make the vacancy, its binding to other defects, and zero-point motion are left out.", "The supercell has 52 atoms and repeats every 9.8 Å, with the crystal's lattice held. The vacancy is made by removing Ba²⁺, against a uniform background charge, so no polaron goes with it.", "The potential's own values and the size corrections come from structures that the learned potential PET-MAD relaxed and DFT didn't. The potential was trained on r²SCAN, and has no notion of charge.", "Each energy has its own size correction, for the strain between the defect and its periodic copies, which the potential finds in a cell of 312 atoms. By a sum over point charges, the charge's interaction with its copies makes the barrier too high by about 1.1 eV divided by the static permittivity, which wasn't calculated.", "An element's sites are numbered in the order in which the structure lists them.", "Fixed settings of the search for hops, unless a run says otherwise: BFGS relaxes the defect's forms to 0.015 eV/Å or for 150 steps, whichever comes first. A band starts with 5 to 9 images between its ends, and has springs of 1 eV/Å² and the improved tangent. FIRE moves it to 0.3 eV/Å or for 25 steps, and then, with its top image climbing and looser limits for the others, to 0.04 eV/Å or for 80 steps. A band that passes a resting place is split there. A top image that hasn't settled is then moved on its own, by BFGS. A hop is given up if its ends relax to other places, if over 0.12 eV/Å is left on its top image, or if an atom jumps over 2.2 Å between images. In a larger cell BFGS relaxes each form and saddle to 0.01 eV/Å or for 110 steps, with a saddle kept from moving along its band. Any band still running 120 minutes into the search is stopped, and so is any relaxation at 180 minutes.", "Fixed settings of DFT's correction of a hop: it takes up to 10 quasi-Newton steps, which start from the potential's force constants and move no atom over 0.2 Å. They end once the next is predicted to change the energy by under 0.02 eV, or 0.06 after the last that is allowed, and that change is added. A saddle whose first forces reach 0.15 eV/Å (rms) is also tested by a step off it.", "The remaining notes are on the crystal's structure and ground state.", "In our tests on thirteen oxides of pentavalent V, the gap in r²SCAN was from 13% narrower than the measured one to 30% wider, and more often wider."], "caution": "Some of these results are doubtful; see the notes after them.", "structure": {"cell": {"a": 5.79, "c": 21.345}, "sites": [["Ba", "3a", 0, 0, 0], ["Ba", "6c", 0, 0, 0.2051], ["V", "6c", 0, 0, 0.4072], ["O", "6c", 0, 0, 0.3277], ["O", "18h", 0.161, 0.839, 0.5657]], "relaxed_in": "r²SCAN", "starting_structure": "a measured one from the Crystallography Open Database"}, "values": {"barrier_in_all_three_directions_eV": 2.97, "hops_calculated_in_DFT": [{"between": "Ba2 and Ba1", "length_Å": 4.32, "saddle_above_the_lowest_form_eV": 2.97}], "neighbours_of_the_moving_ion": {"at_the_limiting_saddle": "3 O at 2.37 to 2.49 Å and 3 V at 3.13 to 3.40 Å", "nearest_other_atom_there": "O at 3.24 Å", "nearest_O_there_had_they_not_moved": "1.68 to 2.17 Å", "nearest_O_when_it_is_on_its_lattice_site": "6 at 2.76 Å"}, "size_correction_in_the_barrier_eV": -0.19, "by_the_learned_potential_alone": {"barrier_in_all_three_directions_eV": 2.86, "energies_along_the_limiting_hop_without_size_correction_eV": [0.0, 0.15, 0.79, 1.73, 2.58, 3.06, 2.52, 1.82, 1.52], "limiting_hop_bows_by_Å": 0.4}}, "ground_state": {"method": "r²SCAN", "program": "dft", "energy_above_hull_meV_per_atom": 0, "magnetic_order": "none"}, "notes_on_the_results": {"notes": ["As the potential relaxes it, without DFT, the vacancy is lowest at Ba2. It is 1.51 eV higher at Ba1.", "The path also needs 1 other kind of hop, with a lower saddle, which this calculation left to the potential.", "On the potential's vacancy and saddle, r²SCAN found forces of 0.11 eV/Å (rms). Relaxing them in r²SCAN moved atoms by up to 0.09 Å. That took 1 step for the vacancy and 1 step for the saddle.", "The easiest path, which crosses the crystal in the ab plane, takes 0.98 eV, by a calculation that rests partly on structures which only the potential relaxed.", "In the supercell the potential has 0.67 eV for the saddle that limits its own easiest path, and on the same structures, with no atom moved, a second potential, PET-OMat, has 0.61 eV.", "The search follows a limited number of forms and hops, and can miss a lower path. Of 5 candidate hops, 2 were followed to a saddle."]}, "run_times": {"this_property": ["The learned potential PET-MAD, relaxations and nudged elastic bands for a vacancy's hops (51 atoms, at least 2 paths, minima and saddles relaxed again with 311 atoms): 3.9 min on 16 vCPUs (AMD EPYC).", "The learned potential PET-MAD, finite-difference Hessian to precondition DFT's steps, 2 runs (51 atoms): 40 to 47 s each on 4 vCPUs (AMD EPYC).", "r²SCAN single point, 4 runs (51 atoms, 1 k-point, charged cell): 16 to 33 s each on 4 vCPUs (AMD EPYC), summing to 87 s.", "Together these used 74 vCPU-minutes."]}}